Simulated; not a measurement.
{"formula": "CsMn(PO4)2", "space_group": "C2/m", "property": "electric field gradients and quadrupole couplings", "method": {"name": "r²SCAN+U (U = 1.7 eV on Mn)", "program": "dft", "known_error": "In our tests on 74 crystals, none a known magnet or with a U, 83 quadrupole couplings lay typically 10% from the measured ones, but small ones can be far off, and in four salts with nearly degenerate d orbitals Fe's Mössbauer splittings were mostly 1.6 to 3 times too large."}, "notes": ["The gradients are for atoms at rest. Vzz is the tensor's principal value of largest size. A coupling is the size of eQVzz/h, for the isotope's tabulated quadrupole moment Q (Stone, IAEA, INDC(NDS)-0833, 2021). A site's number counts its element's sites in the structure's order.", "The gradients are those of the magnetic state, whose order, uneven filling of the orbitals or slight distortion can give a site a gradient or an asymmetry that the structure's symmetry forbids. Where it makes a site's atoms differ, the largest is given. An NQR line leaves out the hyperfine field of that order, which would split it.", "The remaining notes are on the crystal's structure and ground state.", "In our tests on oxides, the gap in r²SCAN with a U missed measured ones by 0.5 eV on average, and was about as often too wide as too narrow.", "r²SCAN+U can choose the wrong magnetic order, or give one to a crystal that really has none."], "caution": "Some of these results are doubtful; see the notes after them.", "values": {"sites": {"Cs": {"Vzz_1e21_V_per_m2": -5.18, "asymmetry": 0.81, "isotope": "133Cs", "quadrupole_coupling_size_MHz": 0.429, "highest_NQR_line_MHz": 0.086}, "Mn": {"Vzz_1e21_V_per_m2": 1.65, "asymmetry": 0.99, "isotope": "55Mn", "quadrupole_coupling_size_MHz": 13.2, "highest_NQR_line_MHz": 3.49}, "P": {"Vzz_1e21_V_per_m2": -2.95, "asymmetry": 0.16}, "O1": {"Vzz_1e21_V_per_m2": 11.5, "asymmetry": 0.27, "isotope": "17O", "quadrupole_coupling_size_MHz": 7.12, "highest_NQR_line_MHz": 2.1}, "O2": {"Vzz_1e21_V_per_m2": -7.44, "asymmetry": 0.34, "isotope": "17O", "quadrupole_coupling_size_MHz": 4.61, "highest_NQR_line_MHz": 1.35}, "O3": {"Vzz_1e21_V_per_m2": 9.12, "asymmetry": 0.5, "isotope": "17O", "quadrupole_coupling_size_MHz": 5.65, "highest_NQR_line_MHz": 1.62}}}, "structure": {"cell": {"a": 8.068, "b": 5.174, "c": 8.709, "beta": 95.31}, "sites": [["Cs", "2a", 0, 0, 0], ["Mn", "2c", 0, 0, 0.5], ["P", "4i", 0.3709, 0, 0.6695], ["O", "4i", 0.2298, 0, 0.5398], ["O", "4i", 0.3231, 0, 0.8324], ["O", "8j", 0.0165, 0.2594, 0.3486]], "relaxed_in": "r²SCAN+U (U = 1.7 eV on Mn)", "starting_structure": "a calculated one from the Alexandria database"}, "ground_state": {"method": "r²SCAN+U", "program": "dft", "energy_above_hull_meV_per_atom": 65, "magnetic_order": "antiferromagnetic", "kind_of_order_is_decided_in_this_method": false}, "notes_on_the_results": {"notes": ["By Löwdin's projections, Mn's d orbitals hold 4.88 electrons, and dxy + dx²−y² − (dxz + dyz)/2 − dz² is +0.02, with z along the axis of Vzz. These counts move charge from anions to cations, so they compare only between sites with like neighbours, and to about 0.03 electron. A positive imbalance makes Vzz more positive, but uneven p orbitals, which aren't counted, often outweigh it.", "Where the asymmetry is near 1, Vzz's sign and axis say little.", "The remaining notes are on the crystal's structure and ground state.", "By learned potentials' estimate, a mixture with CsMnP₂O₇ (structure by analogy, space group P2_1/c), which is large and not calculated here, lies about 10 meV per atom below the lowest calculated mixture of competing phases. That is too little for an estimate to count, so the energy above the hull may be too low. The estimate rests on a structure that a learned potential relaxed, and DFT didn't.", "The magnetic order is undecided, since the lowest states are too close to rank with confidence.", "The electrons with a U may settle in several states, and this is the lowest that a search found in this cell."]}, "run_times": {"this_property": ["r²SCAN+U single point with electric field gradients, 2 runs (24 atoms, spin-polarised): 62 s (240 k-points) and 92 s (560 k-points) on 16 vCPUs (Intel Xeon).", "r²SCAN+U single point (24 atoms, 240 k-points, spin-polarised): 54 s on 16 vCPUs (Intel Xeon).", "Together these used 55 vCPU-minutes."]}}